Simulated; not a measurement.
{"formula": "CrV3O10", "space_group": "P-4m2", "property": "electric field gradients and quadrupole couplings", "method": {"name": "r²SCAN+U+rVV10 (U = 1 eV on Cr and 1 eV on V)", "program": "dft", "known_error": "In our tests on 74 crystals, none a known magnet or with a U, 83 quadrupole couplings lay typically 10% from the measured ones, but small ones can be far off, and in four salts with nearly degenerate d orbitals Fe's Mössbauer splittings were mostly 1.6 to 3 times too large."}, "notes": ["The gradients are for atoms at rest. Vzz is the tensor's principal value of largest size. A coupling is the size of eQVzz/h, for the isotope's tabulated quadrupole moment Q (Stone, IAEA, INDC(NDS)-0833, 2021). A site's number counts its element's sites in the structure's order.", "The gradients are those of the magnetic state, whose order, uneven filling of the orbitals or slight distortion can give a site a gradient or an asymmetry that the structure's symmetry forbids. Where it makes a site's atoms differ, the largest is given. An NQR line leaves out the hyperfine field of that order, which would split it.", "The remaining notes are on the crystal's structure and ground state.", "r²SCAN+U+rVV10 can choose the wrong magnetic order, or give one to a crystal that really has none."], "caution": "Some of these results are doubtful; see the notes after them.", "structure": {"cell": {"a": 6.481, "c": 4.084}, "sites": [["Cr", "1a", 0, 0, 0], ["V", "1b", 0.5, 0.5, 0], ["V", "2g", 0, 0.5, 0.1415], ["O", "2g", 0, 0.5, 0.7526], ["O", "4j", 0.2114, 0, 0.7663], ["O", "4k", 0.2821, 0.5, 0.2365]], "relaxed_in": "r²SCAN+U+rVV10 (U = 1 eV on Cr and 1 eV on V)", "starting_structure": "a calculated one from the Alexandria database"}, "values": {"sites": {"Cr": {"Vzz_1e21_V_per_m2": 1.75, "asymmetry": 0.0, "isotope": "53Cr", "quadrupole_coupling_size_MHz": 6.33, "highest_NQR_line_MHz": 3.17}, "V1": {"Vzz_1e21_V_per_m2": 3.84, "asymmetry": 0.0, "Vzz_axis": "along c", "isotope": "51V", "quadrupole_coupling_size_MHz": 4.83, "highest_NQR_line_MHz": 1.03}, "V2": {"Vzz_1e21_V_per_m2": -3.28, "asymmetry": 0.51, "Vzz_axis": "at right angles to c", "isotope": "51V", "quadrupole_coupling_size_MHz": 4.12, "highest_NQR_line_MHz": 0.86}, "O1": {"Vzz_1e21_V_per_m2": 1.16, "asymmetry": 0.31, "isotope": "17O", "quadrupole_coupling_size_MHz": 0.718, "highest_NQR_line_MHz": 0.212}, "O2": {"Vzz_1e21_V_per_m2": 4.56, "asymmetry": 0.17, "isotope": "17O", "quadrupole_coupling_size_MHz": 2.82, "highest_NQR_line_MHz": 0.842}, "O3": {"Vzz_1e21_V_per_m2": 3.82, "asymmetry": 0.04, "isotope": "17O", "quadrupole_coupling_size_MHz": 2.36, "highest_NQR_line_MHz": 0.709}}}, "ground_state": {"method": "r²SCAN+U+rVV10", "program": "dft", "energy_above_hull_meV_per_atom": 84, "magnetic_order": "ferromagnetic"}, "notes_on_the_results": {"notes": ["By Löwdin's projections, V1's d orbitals hold 3.20 electrons, and dxy + dx²−y² − (dxz + dyz)/2 − dz² is +0.15, with z along the axis of Vzz; V2's d orbitals hold 3.18 electrons, and dxy + dx²−y² − (dxz + dyz)/2 − dz² is +0.05, with z along the axis of Vzz. These counts move charge from anions to cations, so they compare only between sites with like neighbours, and to about 0.03 electron. A positive imbalance makes Vzz more positive, but uneven p orbitals, which aren't counted, often outweigh it.", "At Cr, O1, O2 and O3, a coarser mesh of k-points may change the gradient by up to a quarter, or by 0.04 × 10²¹ V/m² where it is small.", "The remaining notes are on the crystal's structure and ground state.", "Another structure of this formula, one from the Materials Project in space group I-42m, lies 13 meV per atom below the crystal.", "The Cr ions lie on a symmetry axis and, by a rough count from the net moment, may have their d level partly filled. Uniform strains that split it led to no clearly lower state, but no run started from a Jahn–Teller distortion that alternates from ion to ion. So r²SCAN+U+rVV10 could have missed a gap that needs such a distortion, or an order of the orbitals or charges.", "The electrons with a U may settle in several states, and this is the lowest that a search found in this cell.", "The ground state's Fermi level lies about 0.6 eV above a gap of about 0.7 eV, with 1 electron between them for every 14 atoms.", "The crystal comes out as a metal with its U, which suits insulators: a U favours moments, and an order of charges or orbitals that would open a gap can be missed."]}, "run_times": {"this_property": ["r²SCAN+U+rVV10 single point with electric field gradients, 2 runs (14 atoms, spin-polarised): 44 s (504 k-points) and 57 s (1,078 k-points) on 16 vCPUs (AMD EPYC).", "r²SCAN+U+rVV10 single point (14 atoms, 504 k-points, spin-polarised): 53 s on 16 vCPUs (AMD EPYC).", "Together these used 41 vCPU-minutes."]}}